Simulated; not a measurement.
{"material": "Al0.67Sc0.33N with B on 8.33% of the cation sites, as a (0001) film at -1% biaxial strain", "wanted": "its permittivity, stiffness and piezoelectric constants", "series": ["Wurtzites with 4 B on cation sites, in a cell of 48 formula units, as a film at -1% strain: the host changes", "Al0.67Sc0.33N with 4 B on cation sites, in a cell of 48 formula units, as a film: the strain changes", "Al0.67Sc0.33N with 4 X on cation sites, in a cell of 48 formula units, as a film at -1% strain: the element X changes", "Al0.67Sc0.33N with n B on cation sites, in a cell of 48 formula units, as a film at -1% strain: the number n changes"], "method": "Plane-wave PAW DFT in our DFT code, at 0 K, in a neutral periodic cell of 48 formula units, Al28Sc16B4N48, with a smooth cutoff centred at 570 eV (510 in HSE06). Structures were searched with the learned potential PET-MAD, and relaxed on the forces of r²SCAN+rVV10. The cations are in one fixed quasi-random arrangement. The film is a bulk cell with no surfaces, whose plane is held at this strain from the same composition's stress-free wurtzite phase (positive is tensile). Its height is free. Values in r²SCAN, PBEsol and LDA are each relaxed again in that functional, on its own lattice. Gaps are between the last filled and the first empty level on four k-points that include Γ, after a search for lower electronic states, and HSE06's are on the r²SCAN+rVV10 structures. Optical permittivities and Born charges are by perturbation theory, on k-points that our DFT code refines. The ions' harmonic response, the stiffness and the Berry phases are by finite differences on the k-point (¼, ¼, ¼).", "definitions": "Permittivities are relative and at fixed strain, stiffnesses are at fixed field, and piezoelectric constants are the proper ones. All are those of one domain, with no part from moving walls, hopping defects or a change of phase. Axis 3 is c, from a cation to the anion that it bonds along c, and the tensors are averaged about it. d33f = e33/C33 and e31f = e31 − e33·C13/C33 are a clamped film's, kt² = e33²/(e33² + ε₀·ε33·C33), and the sound speed is the longitudinal one at open circuit. Stiffnesses are the slopes of the stress in the strained state, and C13 is that of σ3. The effective polar frequency is that at which one vibration with all the Born charges' strength would give the ions' part of the permittivity. The shifts are means along axis 3, for a field or a strain along it, and linearity is tested only there. Coordinations are Hoppe's effective ones.", "known_errors": ["Mean errors of r²SCAN+rVV10 against measurements at room temperature, with marks that were set beforehand: undoped wurtzites' stiffness, 5% on 15 values (mark 10%); undoped wurtzites' piezoelectric constants, 17% on 6 values (mark 20%); undoped wurtzites' static permittivity, 8% on 5 values (mark 15%); AlScN's stiffness, 5% on 14 values (mark 10%) and 8% on 6 changes with doping (mark 50%); AlScN's piezoelectric constants e, 10% on 11 values (mark 20%) and 22% on 2 changes with doping (mark 50%); AlScN's piezoelectric constants d, 13% on 7 values (mark 30%); d33 in wurtzite alloys other than AlScN, 57% on 4 values (mark 30%), which misses; their gain in d33, 37% on 6 changes with doping (mark 50%); AlN alloys' coupling, 36% on 7 values (mark 30%) and 65% on 2 changes with doping (mark 50%), which misses; AlN alloys' sound speed, 6% on 5 values (mark 7%) and 20% on 3 changes with doping (mark 50%); AlN alloys' static permittivity, 19% on 8 values (mark 20%); wurtzites' optical permittivity, 12% on 11 values (mark 10%) and 37% on 5 changes with doping (mark 50%), which misses.", "For AlN and its alloys alone, the sizes were off by these amounts: static permittivity −35 to +15% (9 values); constants e −13 to +24% (14 values); constants d −22 to +28% (9 values); coupling −4 to +94% (7 values); stiffness −16 to +14% (19 values); optical permittivity −6 to −3% (3 values).", "Most alloys' measured values are films' or resonators', and laboratories differ by up to about half, so that error may not all be the method's. Strained films, GaN's piezoelectric constants and hosts other than AlN, GaN and ZnO weren't checked against measurements.", "Against denser k-meshes, in three alloys, the semilocal permittivities, stiffnesses and e33 moved by 0.2% at most, and the shears' e by under 2%.", "In 8 polar cells VASP, along our DFT code's patterns of shifts, differed on average by 12.6% in the ions' part of ε33, 1.2% in e33 and 0.3% in C33.", "In 12 nitride alloys, the standard deviation between two or three quasi-random arrangements was 0 to 8% in e33, 1 to 12% in d33f and 0 to 5% in ε33."], "phases": {"wurtzite": {"static_permittivity_33": {"r²SCAN+rVV10": 15.9, "r²SCAN": 15.35, "PBEsol": 17.19, "LDA": 18.33}, "static_permittivity_11": {"r²SCAN+rVV10": 10.03, "r²SCAN": 10.04, "PBEsol": 10.66, "LDA": 10.51}, "optical_permittivity_33": {"r²SCAN+rVV10": 5.32, "r²SCAN": 5.29, "PBEsol": 5.86, "LDA": 5.82}, "optical_permittivity_11": {"r²SCAN+rVV10": 5.11, "r²SCAN": 5.08, "PBEsol": 5.57, "LDA": 5.54}, "e33_C_per_m2": {"r²SCAN+rVV10": 1.77, "r²SCAN": 1.78, "PBEsol": 1.93, "LDA": 1.91}, "e31_C_per_m2": {"r²SCAN+rVV10": -0.8, "r²SCAN": -0.74, "PBEsol": -0.84, "LDA": -0.98}, "e15_C_per_m2": {"r²SCAN+rVV10": -0.33, "r²SCAN": -0.31, "PBEsol": -0.31, "LDA": -0.33}, "d33f_pm_per_V": {"r²SCAN+rVV10": 8.4, "r²SCAN": 8.32, "PBEsol": 10.29, "LDA": 10.04}, "e31f_C_per_m2": {"r²SCAN+rVV10": -1.86, "r²SCAN": -1.77, "PBEsol": -2.11, "LDA": -2.28}, "thickness_coupling_kt2_percent": {"r²SCAN+rVV10": 9.6, "r²SCAN": 9.8, "PBEsol": 11.5, "LDA": 10.5}, "C33_GPa": {"r²SCAN+rVV10": 211, "r²SCAN": 215, "PBEsol": 187, "LDA": 190}, "C11_GPa": {"r²SCAN+rVV10": 309, "r²SCAN": 309, "PBEsol": 291, "LDA": 303}, "C12_GPa": {"r²SCAN+rVV10": 160, "r²SCAN": 157, "PBEsol": 154, "LDA": 163}, "C13_GPa": {"r²SCAN+rVV10": 126, "r²SCAN": 124, "PBEsol": 123, "LDA": 130}, "C44_GPa": {"r²SCAN+rVV10": 90, "r²SCAN": 91, "PBEsol": 86, "LDA": 89}, "sound_speed_along_c_km_per_s": {"r²SCAN+rVV10": 8.28, "r²SCAN": 8.38, "PBEsol": 7.89, "LDA": 7.8}, "gap_eV": {"r²SCAN+rVV10": 2.86, "r²SCAN": 2.87, "PBEsol": 2.43, "LDA": 2.42, "HSE06": 3.73}, "lattice_constants_A": {"r²SCAN+rVV10": [3.213, 4.981], "r²SCAN": [3.215, 5.0], "PBEsol": [3.219, 4.962], "LDA": [3.197, 4.905]}, "what_explains_them_in_r²SCAN+rVV10": {"c_over_a": 1.551, "mean_u": 0.3979, "least_and_most_buckling_of_a_column_A": [-0.1, 0.83], "volume_per_cation_site_A3": 22.26, "density_g_per_cm3": 3.404, "by_element": {"Al": {"coordination": 4.0, "bond_A": 1.894, "bader_charge_e": 2.49, "born_charge_11_33_e": [2.64, 2.75], "shift_against_N_pm_per_MV_per_cm": 0.31, "shift_against_N_pm_per_percent_of_strain": 0.87}, "Sc": {"coordination": 4.0, "bond_A": 2.079, "bader_charge_e": 1.89, "born_charge_11_33_e": [3.12, 3.33], "shift_against_N_pm_per_MV_per_cm": 0.69, "shift_against_N_pm_per_percent_of_strain": 1.49}, "B": {"coordination": 2.9, "bond_A": 1.504, "bader_charge_e": 2.25, "born_charge_11_33_e": [2.39, 2.44], "shift_against_N_pm_per_MV_per_cm": 0.28, "shift_against_N_pm_per_percent_of_strain": 0.27}, "N": {"coordination": 3.1, "bond_A": 1.836, "bader_charge_e": -2.27, "born_charge_11_33_e": [-2.78, -2.91]}}, "mean_stress_in_the_plane_GPa": -3.0, "effective_polar_frequency_11_33_per_cm": [612, 437], "ions'_part_of_the_permittivity_33": {"linear": 10.58, "between fields of ±1 MV/cm": 10.61}, "with_the_ions_clamped": {"e33_C_per_m2": -0.51, "C33_GPa": 385}, "ions'_part_of_e33_C_per_m2": {"linear": 2.28, "between strains of ±0.5%": 2.29}}}}, "changes": {"from": "Al0.67Sc0.33N with B on 8.33% of the cation sites, as a (0001) film at 0% biaxial strain", "the wurtzite phase's static permittivity along c": {"r²SCAN+rVV10": -0.96, "r²SCAN": -1.15, "PBEsol": -1.18, "LDA": -0.02, "methods_agree_on_the_sign": "too close to tell"}, "the wurtzite phase's e33, in C/m²": {"r²SCAN+rVV10": -0.37, "r²SCAN": -0.26, "PBEsol": -0.41, "LDA": -0.67, "methods_agree_on_the_sign": "yes"}, "the wurtzite phase's d33 with its plane clamped, in pm/V": {"r²SCAN+rVV10": -2.56, "r²SCAN": -2.07, "PBEsol": -3.41, "LDA": -4.53, "methods_agree_on_the_sign": "yes"}, "the wurtzite phase's thickness coupling kt², in %": {"r²SCAN+rVV10": -4.0, "r²SCAN": -2.9, "PBEsol": -5.0, "LDA": -8.3, "methods_agree_on_the_sign": "yes"}, "the wurtzite phase's C33, in GPa": {"r²SCAN+rVV10": 15, "r²SCAN": 18, "PBEsol": 16, "LDA": 13, "methods_agree_on_the_sign": "yes"}}, "r²SCAN+rVV10_structure_of_the_wurtzite_phase": {"cell_A": [[9.638, 0.0, 0.0], [0.0, 11.129, 0.0], [0.0, 0.0, 9.963]], "fractional_positions": {"Al": "0.0051 0.0063 0.0015; 0.1701 0.2455 0.0129; 0.9995 0.1624 0.2554; 0.9976 0.0110 0.5104; 0.1526 0.2590 0.4941; 0.9940 0.1863 0.7540; 0.1700 0.9342 0.2577; 0.9928 0.4965 0.5003; 0.0069 0.6732 0.7377; 0.1643 0.9240 0.7525; 0.3372 0.1726 0.2659; 0.5080 0.4088 0.2593; 0.5130 0.2501 0.5052; 0.3368 0.5010 0.0204; 0.5024 0.7445 0.9982; 0.5169 0.9207 0.2637; 0.5141 0.7454 0.5152; 0.5098 0.9083 0.7497; 0.8386 0.2424 0.9961; 0.6762 0.1615 0.2603; 0.6794 0.9969 0.5073; 0.8310 0.2547 0.5061; 0.6724 0.1611 0.7519; 0.8504 0.9166 0.2642; 0.6843 0.4953 0.5121; 0.8292 0.7501 0.5075; 0.6802 0.6527 0.7600; 0.8447 0.9181 0.7522", "Sc": "0.1493 0.4238 0.2212; 0.0056 0.4822 0.9207; 0.1566 0.7515 0.0227; 0.1542 0.7577 0.4672; 0.3417 0.0005 0.0014; 0.5109 0.2594 0.0032; 0.3436 0.0016 0.4939; 0.3228 0.1769 0.7372; 0.5023 0.4215 0.7455; 0.3498 0.6780 0.2504; 0.3312 0.4904 0.4747; 0.3185 0.6625 0.7418; 0.6782 0.9922 0.0033; 0.8253 0.4190 0.2346; 0.8408 0.7365 0.0022; 0.6751 0.6658 0.2517", "B": "0.1619 0.4219 0.6910; 0.9510 0.6528 0.2769; 0.7893 0.3861 0.7705; 0.6144 0.5204 0.0183", "N": "0.0029 0.0031 0.1935; 0.1674 0.2312 0.2027; 0.9910 0.1705 0.4474; 0.1435 0.4148 0.4325; 0.0025 0.0173 0.6990; 0.1417 0.2849 0.6867; 0.0071 0.1706 0.9433; 0.1795 0.4106 0.0002; 0.9744 0.5421 0.2015; 0.1772 0.7713 0.2291; 0.9723 0.6560 0.4290; 0.1548 0.9406 0.4440; 0.0392 0.5061 0.6924; 0.1538 0.7677 0.6848; 0.0056 0.6621 0.9215; 0.1618 0.9243 0.9432; 0.3491 0.0069 0.2238; 0.5085 0.2450 0.2132; 0.3330 0.1897 0.4616; 0.5278 0.4113 0.4509; 0.3405 0.9904 0.7048; 0.5155 0.2450 0.6970; 0.3313 0.1773 0.9440; 0.5066 0.4434 0.9549; 0.3480 0.4933 0.2193; 0.5208 0.7699 0.1850; 0.3481 0.6743 0.4628; 0.5262 0.9053 0.4529; 0.3045 0.4739 0.6874; 0.5176 0.7386 0.7043; 0.3361 0.6622 0.9660; 0.5089 0.8999 0.9356; 0.6823 0.9982 0.2135; 0.8379 0.2383 0.1866; 0.6729 0.1619 0.4519; 0.8341 0.4131 0.4449; 0.6759 0.9965 0.6994; 0.8229 0.2640 0.6981; 0.6788 0.1639 0.9389; 0.8218 0.3914 0.9114; 0.6443 0.4966 0.1628; 0.8630 0.7519 0.2144; 0.6709 0.6588 0.4604; 0.8435 0.9156 0.4561; 0.7037 0.4870 0.7017; 0.8351 0.7485 0.6993; 0.6552 0.6393 0.9554; 0.8554 0.9140 0.9401"}}, "run_times": ["one phase's search with PET-MAD, and its r²SCAN+rVV10 relaxations in our DFT code, 2 runs (96 atoms): 232 to 321 s each on 8 vCPUs (AMD EPYC).", "one phase's r²SCAN+rVV10 relaxations in our DFT code as a clamped film, with starts and steps from PET-MAD (96 atoms): 254 s on 8 vCPUs (AMD EPYC).", "r²SCAN+rVV10 relaxations and responses to fields and strains, for 1 phase, in our DFT code (96 atoms): 1,041 s on 16 vCPUs (AMD EPYC).", "the phases relaxed again in r²SCAN, in our DFT code, with steps from PET-MAD (96 atoms): 68 s on 8 vCPUs (AMD EPYC).", "r²SCAN relaxations and responses to fields and strains, for 1 phase, in our DFT code (96 atoms): 481 s on 16 vCPUs (AMD EPYC).", "the phases relaxed again in PBEsol, in our DFT code, with steps from PET-MAD (96 atoms): 87 s on 8 vCPUs (AMD EPYC).", "PBEsol relaxations and responses to fields and strains, for 1 phase, in our DFT code (96 atoms): 285 s on 16 vCPUs (AMD EPYC).", "the phases relaxed again in LDA, in our DFT code, with steps from PET-MAD (96 atoms): 50 s on 8 vCPUs (AMD EPYC).", "LDA relaxations and responses to fields and strains, for 1 phase, in our DFT code (96 atoms): 409 s on 16 vCPUs (Intel Xeon).", "HSE06 single points in our DFT code, with a search for lower electronic states (96 atoms): 16 s on one H200."]}